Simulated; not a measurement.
{"material": "amorphous SiO₂/largely crystalline HfO₂ with an oxide layer of P, at 10.9×10¹⁴ cations/cm²", "family": "thinner and thicker dipole layers between amorphous silica and largely crystalline hafnia", "design": {"dopant": "P", "codopant": null, "share": 50, "cations": 12}, "added_cations_1e14_per_cm2": {"P": 10.88}, "method": "Learned potentials made this structure. NEP89 quenched the two films, and PET-MAD relaxed them, and then, with every mass set to 25 u, melted the middle of the stack at 5000 K, held it at 3200 K for 4.5 ps, cooled it to 1400 K in 9 ps and then to 100 K, and relaxed it. r²SCAN at 500 eV (PAW, Γ point, dipole correction) then relaxed it for up to 12 steps, towards 0.12 eV/Å. Atoms tagged 0 stayed where the potentials put them, and those tagged 2 moved as one body. The undoped stacks' and crystalline oxides' values were calculated beforehand in the DFT code, with the same PAW files. A threshold shift is the vacuum step of a blank, which is the same stack with a layer of HfO₂, less this stack's. In trials with P alone, at eight cations a cell, no chain of bonds joined the silica to the hafnia in 3 of 16 cells. The shift of such a cell is that of two separate faces with the oxide between them, and not of a bonded gate stack. The blank's layer has as many cations as this one. What HSE06 adds to the blank is taken from a blank with eight. No cell was tested for whether bonds still join the silica to the hafnia.", "check_against_measurements": "At this dose the method failed its check. With La, Al and Y, mean shifts from the blank were 0.37 V off, where predicting no shift gives 0.29, though the three came out in the measured order. From the stack with no layer, which wasn't the check's zero, they were 0.20 V off. The measured values were interpolated or scaled from other doses, and the other elements and quantities are unchecked at this one. No measured shift was compared for P.", "limits": "There is no silicon channel, gate metal or fixed charge, and the layer was put at the interface by hand. The potentials have no explicit long-range electrostatics. PET-MAD's energies favour large dipoles more than r²SCAN's do, so it probably exaggerates differences between layers. The slab's free faces can set its gap. The melt's height is fixed by an assumed volume for each oxide, which the added thickness mostly repeats.", "note": "This is one small glass. Its step scatters from glass to glass by 0.6 to 1.2 V, depending on the layer, so only the mean of many is a prediction. A state's shares are as the DFT code divides it among the atoms, and another division would give other shares.", "zero_of_the_shifts": "The blank only adds HfO₂ to HfO₂, which should shift nothing, yet its vacuum step lies 0.41 ± 0.05 V from that of the stack with no layer, for an unknown cause. So the zero of these shifts is unsure by about that much, and those from the blank were mostly more negative than the measured ones.", "threshold_shift_of_all_cells_V": {"mean": -1.039, "standard_error": 0.156, "cells": 119, "mean_from_the_stack_with_no_layer": -0.634}, "r2SCAN": {"vacuum_step_hafnia_less_silica_eV": -2.419, "slab_gap_eV": 3.489, "highest_filled_state_shares": {"Si": 0.0, "O": 0.95, "Hf": 0.0, "P": 0.04}, "lowest_empty_state_shares": {"Si": 0.0, "O": 0.39, "Hf": 0.6, "P": 0.0}, "threshold_shift_V": -0.142, "largest_force_left_eV_per_angstrom": 0.276, "dopants": {"P": {"effective_coordination_number": 3.86, "oxygen_bond_angstrom": 1.535, "share_of_its_oxygens_on_Si": 0.15, "share_of_its_oxygens_on_Hf": 0.56}}, "Si_O_Si_bridges": 45, "oxygens_on_one_Si": 6, "O_O_bonds": 0}, "structure_from_the_learned_potentials": {"cell_angstrom": [10.5, 10.5, 32.0], "elements": "Si O O O O O Si Si Si O O Si O O O O Si O Si O O Si Si O O O Si O O Si O O Si Si O Si O Si O O Si Si Si O O O O O Si O O O O O O O O O Si O O O Si O Si O Si O O O Si O Hf Hf Hf O O O O O O O O O O O O Hf Hf Hf O O Hf Hf Hf O Hf Hf O Hf Hf O O O O O Hf O O O Hf Hf O Hf O O O Hf O Hf O O O O O O O O Hf O O O O O O Hf Hf Hf O Hf O O O O P O O P O O O O O O O O P O P O O O O O P O O O O O O O P O P P O P O P O O P O P O", "tags": "111000101110100101011000000101000111100011001001010100101011011010010101222211222112211111121122212121211122111121112212211112222212212122211122111111111111111111111111111111111111111111", "positions_angstrom": [[9.378, 5.077, 11.4], [9.03, 5.189, 9.806], [4.235, 10.314, 9.617], [1.648, 9.165, 5.536], [3.771, 7.743, 5.158], [7.476, 1.032, 5.799], [0.649, 2.83, 12.626], [8.667, 5.42, 8.212], [7.088, 4.983, 13.618], [0.627, 1.254, 12.285], [6.087, 4.002, 10.738], [5.131, 8.196, 5.945], [10.411, 9.141, 12.187], [7.151, 5.95, 8.092], [3.136, 3.356, 7.101], [5.972, 6.733, 10.9], [9.757, 3.975, 6.189], [7.506, 6.013, 14.794], [4.71, 3.02, 7.073], [3.885, 2.59, 10.797], [2.042, 4.108, 9.424], [0.182, 9.459, 6.152], [2.316, 7.725, 5.854], [6.136, 0.165, 7.821], [9.752, 8.157, 5.814], [8.655, 4.036, 7.378], [6.038, 0.501, 6.261], [1.953, 9.874, 10.765], [9.465, 2.635, 5.384], [2.883, 3.869, 10.83], [4.958, 1.707, 6.135], [1.26, 6.576, 5.435], [10.224, 6.617, 5.999], [3.395, 9.264, 10.505], [0.95, 5.04, 15.638], [5.388, 2.639, 10.182], [9.225, 7.624, 14.0], [5.891, 5.716, 7.103], [1.317, 1.88, 8.403], [0.708, 3.971, 6.907], [5.836, 10.478, 9.389], [5.366, 5.317, 11.417], [0.189, 0.71, 8.561], [9.818, 6.382, 7.571], [8.318, 7.845, 11.412], [0.458, 9.828, 7.728], [9.933, 0.17, 5.436], [6.287, 1.295, 10.248], [9.016, 1.282, 6.152], [1.983, 3.592, 12.133], [6.062, 6.858, 5.929], [10.251, 0.352, 10.063], [9.345, 1.273, 7.773], [4.539, 5.926, 7.995], [3.455, 7.812, 9.767], [2.402, 7.455, 7.464], [10.286, 6.366, 11.893], [9.585, 5.311, 5.261], [0.569, 10.398, 11.405], [3.786, 5.203, 11.08], [4.741, 8.423, 7.516], [4.06, 8.983, 11.958], [9.598, 7.769, 12.399], [5.104, 2.772, 8.617], [6.763, 8.117, 11.206], [5.697, 9.625, 5.438], [1.774, 3.389, 7.972], [10.003, 3.632, 11.79], [5.662, 4.224, 6.503], [5.61, 5.249, 13.03], [3.788, 7.325, 8.271], [6.55, 9.15, 9.988], [4.383, 4.524, 26.402], [7.883, 9.776, 26.421], [6.132, 1.859, 25.306], [7.883, 0.744, 25.028], [2.542, 2.225, 23.241], [0.484, 0.059, 21.524], [6.134, 8.482, 26.79], [4.384, 3.271, 24.818], [7.886, 8.526, 24.835], [2.309, 5.186, 19.712], [2.932, 8.467, 15.845], [6.13, 5.671, 26.835], [6.129, 0.425, 26.842], [1.038, 7.871, 20.849], [8.02, 3.33, 16.591], [1.228, 3.808, 22.729], [4.329, 6.22, 22.339], [4.469, 2.889, 22.567], [5.942, 7.174, 23.243], [4.383, 0.743, 25.02], [7.646, 3.787, 22.785], [2.147, 1.011, 21.549], [4.382, 9.778, 26.417], [0.882, 0.745, 25.021], [0.882, 4.525, 26.408], [8.058, 0.644, 22.398], [4.385, 8.523, 24.834], [0.74, 6.616, 19.386], [7.881, 4.523, 26.406], [9.106, 9.473, 22.653], [2.632, 0.428, 26.838], [3.938, 3.981, 18.227], [2.457, 9.903, 22.928], [5.759, 4.537, 22.625], [2.634, 7.114, 25.315], [9.629, 3.232, 26.781], [6.477, 9.791, 22.763], [4.339, 0.884, 22.094], [4.406, 9.396, 22.741], [0.74, 8.894, 22.493], [9.636, 8.484, 26.791], [7.616, 8.079, 22.497], [9.233, 2.028, 23.173], [8.107, 5.847, 21.922], [7.883, 5.999, 25.022], [9.632, 1.862, 25.31], [3.032, 4.649, 22.677], [9.634, 7.115, 25.316], [2.634, 5.672, 26.835], [2.887, 7.296, 23.205], [4.323, 7.44, 17.778], [4.511, 8.021, 21.226], [7.161, 8.058, 20.647], [2.634, 3.232, 26.773], [0.878, 3.272, 24.824], [9.634, 0.427, 26.842], [2.633, 1.861, 25.304], [7.882, 3.272, 24.821], [4.695, 5.681, 20.13], [9.632, 5.672, 26.836], [0.884, 5.996, 25.022], [9.701, 4.6, 23.253], [0.883, 8.522, 24.834], [5.673, 7.609, 19.444], [0.883, 9.779, 26.417], [6.133, 7.114, 25.314], [6.131, 3.23, 26.775], [4.184, 2.436, 16.765], [6.438, 2.098, 23.08], [8.024, 0.927, 20.423], [4.384, 5.997, 25.017], [2.633, 8.484, 26.788], [8.815, 6.909, 18.015], [2.381, 2.94, 15.972], [4.621, 9.251, 14.347], [3.696, 4.517, 19.614], [0.505, 2.933, 14.264], [8.018, 3.308, 20.881], [0.147, 5.473, 21.251], [6.349, 8.801, 12.644], [9.082, 2.537, 18.725], [3.936, 3.35, 20.625], [3.674, 0.497, 15.893], [6.55, 2.45, 18.969], [8.164, 7.409, 15.149], [9.67, 7.961, 18.724], [6.68, 3.114, 15.762], [9.564, 5.632, 18.476], [6.046, 1.747, 15.899], [0.009, 2.966, 16.759], [5.56, 4.034, 16.222], [7.302, 6.944, 18.263], [9.591, 5.793, 22.282], [2.203, 10.041, 14.011], [5.24, 0.639, 12.749], [1.129, 2.718, 21.199], [9.045, 7.018, 16.428], [2.938, 9.534, 17.967], [8.935, 0.93, 16.699], [5.194, 9.588, 19.098], [3.266, 9.856, 14.991], [8.065, 5.13, 12.362], [3.892, 10.351, 18.926], [7.806, 2.294, 19.706], [7.138, 3.487, 14.308], [3.037, 8.094, 17.344], [3.016, 10.381, 20.148], [5.09, 9.701, 12.917], [9.792, 7.138, 23.048], [4.063, 1.241, 18.38], [1.019, 3.585, 15.619], [7.219, 8.478, 15.391], [9.14, 2.292, 17.142], [1.824, 7.324, 17.8]]}, "structure_after_r2SCAN": {"cell_angstrom": [10.5, 10.5, 32.0], "elements": "Si O O O O O Si Si Si O O Si O O O O Si O Si O O Si Si O O O Si O O Si O O Si Si O Si O Si O O Si Si Si O O O O O Si O O O O O O O O O Si O O O Si O Si O Si O O O Si O Hf Hf Hf O O O O O O O O O O O O Hf Hf Hf O O Hf Hf Hf O Hf Hf O Hf Hf O O O O O Hf O O O Hf Hf O Hf O O O Hf O Hf O O O O O O O O Hf O O O O O O Hf Hf Hf O Hf O O O O P O O P O O O O O O O O P O P O O O O O P O O O O O O O P O P P O P O P O O P O P O", "tags": "111000101110100101011000000101000111100011001001010100101011011010010101222211222112211111121122212121211122111121112212211112222212212122211122111111111111111111111111111111111111111111", "positions_angstrom": [[9.434, 5.095, 11.359], [9.076, 5.165, 9.779], [4.293, 10.34, 9.648], [1.648, 9.165, 5.536], [3.771, 7.743, 5.158], [7.476, 1.032, 5.799], [0.714, 2.865, 12.603], [8.667, 5.42, 8.212], [7.053, 5.066, 13.45], [0.686, 1.296, 12.247], [6.134, 4.062, 10.655], [5.131, 8.196, 5.945], [10.485, 9.155, 12.162], [7.151, 5.95, 8.092], [3.136, 3.356, 7.101], [6.036, 6.768, 10.713], [9.757, 3.975, 6.189], [7.397, 6.092, 14.645], [4.71, 3.02, 7.073], [3.945, 2.646, 10.823], [2.039, 4.109, 9.417], [0.182, 9.459, 6.152], [2.316, 7.725, 5.854], [6.136, 0.165, 7.821], [9.752, 8.157, 5.814], [8.655, 4.036, 7.378], [6.038, 0.501, 6.261], [2.019, 9.92, 10.772], [9.465, 2.635, 5.384], [2.919, 3.907, 10.792], [4.958, 1.707, 6.135], [1.26, 6.576, 5.435], [10.224, 6.617, 5.999], [3.442, 9.276, 10.499], [1.186, 4.873, 15.821], [5.432, 2.677, 10.166], [9.192, 7.622, 13.84], [5.891, 5.716, 7.103], [1.317, 1.88, 8.403], [0.708, 3.971, 6.907], [5.884, 10.53, 9.39], [5.384, 5.389, 11.261], [0.189, 0.71, 8.561], [9.818, 6.382, 7.571], [8.431, 7.862, 11.229], [0.458, 9.828, 7.728], [9.933, 0.17, 5.436], [6.35, 1.35, 10.229], [9.016, 1.282, 6.152], [2.023, 3.66, 12.104], [6.062, 6.858, 5.929], [10.276, 0.348, 10.066], [9.345, 1.273, 7.773], [4.539, 5.926, 7.995], [3.452, 7.834, 9.757], [2.402, 7.455, 7.464], [10.372, 6.372, 11.821], [9.585, 5.311, 5.261], [0.626, 10.431, 11.39], [3.806, 5.264, 10.944], [4.741, 8.423, 7.516], [4.144, 8.934, 11.924], [9.663, 7.78, 12.272], [5.104, 2.772, 8.617], [6.864, 8.111, 11.081], [5.697, 9.625, 5.438], [1.774, 3.389, 7.972], [10.025, 3.662, 11.827], [5.662, 4.224, 6.503], [5.585, 5.365, 12.876], [3.788, 7.325, 8.271], [6.64, 9.216, 9.947], [4.171, 4.619, 25.927], [7.671, 9.872, 25.945], [5.92, 1.955, 24.83], [7.671, 0.84, 24.553], [2.303, 2.278, 22.758], [0.383, 0.082, 20.852], [5.922, 8.577, 26.314], [4.172, 3.366, 24.342], [7.674, 8.621, 24.36], [2.279, 5.251, 19.34], [2.851, 8.533, 15.581], [5.918, 5.767, 26.36], [5.917, 0.521, 26.366], [0.932, 7.87, 20.46], [8.181, 3.14, 16.125], [1.028, 3.87, 22.236], [4.181, 6.256, 21.932], [4.269, 2.959, 22.174], [5.821, 7.182, 22.79], [4.171, 0.839, 24.545], [7.462, 3.821, 22.282], [2.01, 1.086, 21.021], [4.17, 9.874, 25.942], [0.67, 0.84, 24.546], [0.67, 4.621, 25.932], [7.75, 0.693, 21.954], [4.173, 8.619, 24.358], [0.662, 6.579, 19.03], [7.669, 4.619, 25.93], [8.912, 9.597, 22.18], [2.421, 0.523, 26.363], [3.902, 3.985, 17.874], [2.206, 10.046, 22.509], [5.586, 4.583, 22.23], [2.422, 7.209, 24.839], [9.417, 3.327, 26.306], [6.218, 9.806, 22.28], [4.148, 1.004, 21.661], [4.12, 9.451, 22.146], [0.532, 9.018, 21.982], [9.424, 8.58, 26.316], [7.431, 8.145, 22.025], [8.969, 2.113, 22.638], [7.956, 5.846, 21.366], [7.671, 6.095, 24.547], [9.42, 1.958, 24.834], [2.819, 4.727, 22.251], [9.422, 7.21, 24.84], [2.422, 5.768, 26.36], [2.765, 7.439, 22.714], [4.162, 7.394, 17.46], [4.454, 7.934, 20.752], [7.082, 8.158, 20.172], [2.422, 3.328, 26.298], [0.666, 3.367, 24.348], [9.422, 0.523, 26.367], [2.421, 1.956, 24.828], [7.67, 3.368, 24.345], [4.684, 5.645, 19.73], [9.42, 5.768, 26.36], [0.672, 6.092, 24.546], [9.48, 4.667, 22.821], [0.671, 8.618, 24.358], [5.613, 7.551, 19.015], [0.671, 9.874, 25.941], [5.921, 7.21, 24.838], [5.92, 3.325, 26.299], [4.388, 2.298, 16.719], [6.225, 2.147, 22.66], [7.623, 0.858, 19.965], [4.172, 6.092, 24.542], [2.421, 8.58, 26.312], [8.738, 6.764, 17.758], [2.518, 2.679, 15.893], [4.746, 9.202, 14.282], [3.642, 4.552, 19.234], [0.612, 2.948, 14.238], [7.531, 3.26, 20.334], [0.032, 5.499, 20.88], [6.445, 8.669, 12.574], [8.844, 2.41, 18.39], [3.803, 3.384, 20.247], [3.911, 0.354, 15.94], [6.287, 2.273, 18.31], [8.152, 7.43, 14.995], [9.51, 7.854, 18.498], [6.743, 3.038, 15.441], [9.504, 5.504, 18.208], [6.111, 1.669, 15.514], [0.1, 2.753, 16.685], [5.708, 3.946, 16.069], [7.22, 6.736, 17.937], [9.404, 5.841, 21.828], [2.47, 10.335, 13.871], [5.434, 0.54, 12.649], [0.974, 2.789, 20.695], [9.06, 6.914, 16.201], [2.738, 9.456, 17.808], [9.045, 0.727, 16.441], [5.13, 9.555, 18.651], [3.429, 9.905, 14.871], [8.092, 5.248, 12.258], [3.775, 10.218, 18.728], [7.476, 2.19, 19.196], [7.112, 3.525, 14.007], [2.882, 8.075, 17.056], [3.097, 10.008, 20.082], [5.223, 9.616, 12.839], [9.563, 7.206, 22.557], [3.726, 1.191, 18.393], [1.192, 3.427, 15.632], [7.308, 8.553, 15.339], [9.183, 2.109, 16.844], [1.648, 7.296, 17.397]]}, "run_times": ["melt and quench of 2 cells with the learned potential PET-MAD, 64 runs (186 atoms): 3,452 to 8,199 s each on 4 vCPUs (AMD EPYC, Intel Xeon).", "r²SCAN relaxation, 126 runs (186 atoms): 158 to 898 s each on 16 vCPUs (AMD EPYC, Intel Xeon).", "HSE06 single point, 4 runs (186 atoms): 742 to 1,096 s each on 16 vCPUs (AMD EPYC)."]}